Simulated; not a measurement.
{"formula": "BaScF6", "space_group": "R-3m", "property": "relaxed structure and formation energy", "method": {"name": "r²SCAN", "program": "dft", "known_error": "On oxides and halides in our tests, it missed measured formation enthalpies by 0.07 eV per atom and volumes by 1% on average. Its competing phases and elements may have used any of our builds. Put on one zero, their energies agreed within 0.13 meV per atom in nine of ten, but about one magnetic run in fifty ended in another state."}, "notes": ["A learned potential took the relaxation's first steps, and DFT finished it. No distortion of lower symmetry was looked for, except any that an order of spins or orbitals brings, so the crystal may be unstable against one.", "The hull is built from a list of measured and predicted phases of these elements, in the same method. Most of those were relaxed by a learned potential and then loosely by DFT, which in a few left the potential's cell as it was.", "In our tests the cohesive energies of 22 transition metals missed by 0.4 eV per atom on average, and a compound carries its elements' errors in proportion.", "The states at the Fermi level are averaged over about 0.1 eV.", "The formation energy is relative to bcc Ba, hcp Sc (ferromagnetic in r²SCAN, unlike the real metal; the moments lower that metal by about 40 meV per Sc atom) and F₂ molecules.", "Our list of phases has no other structure of this formula, so none was compared.", "r²SCAN can give a metal moments that are too large, or that the real one lacks, and can choose the wrong order."], "caution": "Some of these results are doubtful; see the notes after them.", "structure": {"cell": {"a": 7.426, "c": 7.579}, "sites": [["Ba", "3a", 0, 0, 0], ["Sc", "3b", 0, 0, 0.5], ["F", "18h", 0.1213, 0.8787, 0.6674]], "relaxed_in": "r²SCAN", "before_relaxation": {"source": "a calculated one from the Alexandria database", "space_group": "R-3m", "cell": {"a": 7.532, "c": 7.715}, "sites": [["Ba", "3a", 0, 0, 0], ["Sc", "3b", 0, 0, 0.5], ["F", "18h", 0.1211, 0.8789, 0.6656]]}}, "values": {"formation_energy_eV_per_atom": -3.617, "energy_above_hull_meV_per_atom": 129, "cohesive_energy_eV_per_atom": 5.03, "band_gap_eV": 0.0, "states_at_fermi_level_per_eV_per_atom": 0.58, "unenhanced_sommerfeld_coefficient_mJ_per_K2_per_mol_of_atoms": 1.38, "density_g_per_cm3": 4.08, "volume_Å3_per_atom": 15.08, "magnetic_order": "ferromagnetic", "kind_of_order_is_decided_in_this_method": false, "net_moment_μB_per_formula_unit": 1.0, "dimensions_of_bonding": 3, "is_polar": false, "nearest_neighbours_Å": {"Sc–F": 2.01, "Ba–F": 2.73}, "neighbours": {"Ba": "12 F (6 at 2.73 and 6 at 2.96 Å)", "Sc": "6 F at 2.01 Å [ScF₆ octahedron, angles 84 to 96°]", "F": "1 Sc at 2.01 Å and 2 Ba at 2.73 and 2.96 Å"}, "shortest_distances_of_other_pairs_Å": {"Ba–Sc": 3.79}, "lowest_mixture_of_other_formulas": [{"formula": "Ba3Sc2F12", "space_group": "P4/mbm", "share_of_atoms": 0.708, "formation_energy_eV_per_atom": -4.279, "structure_is_by_analogy": true}, {"formula": "ScF3", "space_group": "Pm-3m", "share_of_atoms": 0.167, "formation_energy_eV_per_atom": -4.256, "structure_is_from": "the Materials Project"}, {"formula": "F2", "space_group": "C2/c", "share_of_atoms": 0.125, "formation_energy_eV_per_atom": -0.048, "structure_is_from": "the Materials Project"}], "energy_above_that_mixture_meV_per_atom": 129}, "notes_on_the_results": {"notes": ["Through its 12 F, Ba shares faces with 2 Sc, edges with 6 Ba, and corners with 6 Sc. Through its 6 F, Sc shares faces with 2 Ba, and corners with 6 Ba.", "The magnetic order is undecided, since the lowest states are too close to rank with confidence.", "The crystal's carriers and moments are those of holes in its anions' p bands. A functional without exact exchange spreads such holes too far, and so can a hybrid on the same symmetric structure. A real crystal would probably trap them, on single anions or in bonds between two, and not be a magnetic metal."]}, "run_times": {"relaxation_and_ground_state": ["The learned potential PET-MAD, first guess at the structure, which DFT may not use (8 atoms): 10 s on 4 vCPUs (Intel Xeon).", "r²SCAN single point, 12 runs: from 7 s (8 atoms, 250 k-points, light settings) to 27 s (8 atoms, 250 k-points, spin-polarised, light settings) on 4 vCPUs (AMD EPYC), summing to 3.3 min.", "r²SCAN single point, 4 runs (spin-polarised): from 11 s (8 atoms, 10×10×10 k-mesh) to 46 s (32 atoms, 80 k-points, light settings) on 16 vCPUs (AMD EPYC), summing to 86 s.", "r²SCAN relaxation (8 atoms, 320 k-points, spin-polarised, 6 steps): 12 s on 16 vCPUs (AMD EPYC).", "r²SCAN single point with band energies, 2 runs (8 atoms, 10×10×10 k-mesh, spin-polarised): 11 s (bands at 8 k-points) and 13 s (bands at 226 k-points) on 16 vCPUs (AMD EPYC).", "Together these used 47 vCPU-minutes."]}}